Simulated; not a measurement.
{"series": "Permittivity and gap: rutile TiO₂ with 3 M for Ti and 1 interstitial M in 12 formula units, in the lowest arrangement found, stress-free", "what_changes": "M", "about": "These values are gathered from the members' own records, and the series may have further members that aren't given here. A pair of members is compared in the methods that have both. The methods disagree on it if two put it in opposite orders, each by more than any stated margin, and it's otherwise too close to tell if one is within that margin. Signs are counted likewise. A percentage is null where the mean size is within the margin. Agreement between methods doesn't show that they're right.", "quantities": [{"quantity": "1000 over the mean static permittivity", "methods_and_checks": ["DFT in VASP at 0 K, in small ordered cells, from structures that the learned potential PET-MAD proposed. Each functional has its own relaxations. A ferroelectric cell's permittivity is that of one frozen domain. So a dopant or strain that makes it more polar can lower it here, and yet raise it at room temperature, by bringing the Curie point nearer. No such permittivity has a check against measurements. Of the checks against measurements that bear on such cells, r²SCAN+rVV10 passed 1 and missed 3, as the members' records say. It missed the check of changes with doping and alloying. A doped cell is one arrangement in one shape of cell, either of which can decide the sign of a change. Undoped rutile TiO₂ is much too soft here. Its permittivity in r²SCAN+rVV10 is about 270 along a and 440 along c, against a measured 90 and 167 at room temperature, and 115 and 251 at 4 K (Samara and Peercy). So it probably turns polar too readily with strain or dopants. In PBEsol even the stress-free crystal distorts, by its vibration at (½, ½, ¼), which the real one doesn't."], "members": [{"member": "B", "note": "As the cell repeats, its added B atoms form endless sheets of sites under 4.7 Å apart. By formal charges, its ions' shifts give a polarisation in µC/cm² of 12.1 in r²SCAN+rVV10, 12.5 in PBEsol and 11.8 in the LDA. Its own record lists a doubt.", "r²SCAN+rVV10": 22.9, "PBEsol": 21.6, "LDA": 22.7}, {"member": "Ga", "note": "As the cell repeats, its added Ga atoms form endless sheets of sites under 4.7 Å apart. By formal charges, its ions' shifts give a polarisation in µC/cm² of 5.9 in r²SCAN+rVV10, 6.7 in PBEsol and 6.5 in the LDA. Its own record lists a doubt.", "r²SCAN+rVV10": 15.5, "PBEsol": 15.0, "LDA": 15.6}, {"member": "Sc", "note": "As the cell repeats, its added Sc atoms form endless sheets of sites under 4.7 Å apart. By formal charges, its ions' shifts give a polarisation in µC/cm² of 8.5 in r²SCAN+rVV10, 9.5 in PBEsol and 8.7 in the LDA. Its own record lists a doubt.", "r²SCAN+rVV10": 16.5, "PBEsol": 17.9, "LDA": 16.9}], "agreement": {"margin": 0.4, "all methods": {"on_each_member's_sign": {"agree": 3, "disagree": 0}, "on_each_pair's_order": {"agree": 3, "disagree": 0}}, "PBEsol against r²SCAN+rVV10": {"on_each_member's_sign": {"agree": 3, "disagree": 0}, "on_each_pair's_order": {"agree": 3, "disagree": 0}, "mean_difference": -0.133, "mean_absolute_difference_as_percent_of_the_mean_size": 5.8, "mean_absolute_difference_in_changes_between_members_as_percent_of_their_mean_size": 36.5}, "LDA against r²SCAN+rVV10": {"on_each_member's_sign": {"agree": 3, "disagree": 0}, "on_each_pair's_order": {"agree": 3, "disagree": 0}, "mean_difference": 0.1, "mean_absolute_difference_as_percent_of_the_mean_size": 1.3, "mean_absolute_difference_in_changes_between_members_as_percent_of_their_mean_size": 8.1}}}, {"quantity": "the permittivity between fields of ±1 MV/cm along the most polarisable axis", "methods_and_checks": ["DFT in VASP at 0 K, in small ordered cells, from structures that the learned potential PET-MAD proposed. Each functional has its own relaxations. Of the checks against measurements that bear on such cells, r²SCAN+rVV10 passed none and missed 1, as the members' records say. A doped cell is one arrangement in one shape of cell, either of which can decide the sign of a change."], "members": [{"member": "B", "note": "As the cell repeats, its added B atoms form endless sheets of sites under 4.7 Å apart. Its own record lists a doubt.", "r²SCAN+rVV10": 51.3, "PBEsol": 55.8, "LDA": 52.1}, {"member": "Ga", "note": "As the cell repeats, its added Ga atoms form endless sheets of sites under 4.7 Å apart. Its own record lists a doubt.", "r²SCAN+rVV10": 78.7, "PBEsol": 90.5, "LDA": 75.3}, {"member": "Sc", "note": "As the cell repeats, its added Sc atoms form endless sheets of sites under 4.7 Å apart. Its own record lists a doubt.", "r²SCAN+rVV10": 75.8, "PBEsol": 78.6, "LDA": 62.6}], "agreement": {"margin": 2.3, "all methods": {"on_each_member's_sign": {"agree": 3, "disagree": 0}, "on_each_pair's_order": {"agree": 3, "disagree": 0}}, "PBEsol against r²SCAN+rVV10": {"on_each_member's_sign": {"agree": 3, "disagree": 0}, "on_each_pair's_order": {"agree": 3, "disagree": 0}, "mean_difference": 6.37, "mean_absolute_difference_as_percent_of_the_mean_size": 9.3, "mean_absolute_difference_in_changes_between_members_as_percent_of_their_mean_size": 32.8}, "LDA against r²SCAN+rVV10": {"on_each_member's_sign": {"agree": 3, "disagree": 0}, "on_each_pair's_order": {"agree": 3, "disagree": 0}, "mean_difference": -5.27, "mean_absolute_difference_as_percent_of_the_mean_size": 8.5, "mean_absolute_difference_in_changes_between_members_as_percent_of_their_mean_size": 51.1}}}, {"quantity": "the gap, in eV", "methods_and_checks": ["DFT in VASP at 0 K, in small ordered cells, from structures that the learned potential PET-MAD proposed. Each functional has its own relaxations, but for the hybrids and any G₀W₀, which are on the r²SCAN+rVV10 structures. Of the checks against measurements that bear on such cells, HSE06 passed 1 and missed none, as the members' records say. A doped cell is one arrangement in one shape of cell, either of which can decide the sign of a change."], "members": [{"member": "B", "note": "As the cell repeats, its added B atoms form endless sheets of sites under 4.7 Å apart. Its own record lists a doubt.", "r²SCAN+rVV10": 2.75, "PBEsol": 2.4, "LDA": 2.37, "HSE06": 3.97, "dielectric-dependent hybrid": 3.93}, {"member": "Ga", "note": "As the cell repeats, its added Ga atoms form endless sheets of sites under 4.7 Å apart. Its own record lists a doubt.", "r²SCAN+rVV10": 2.49, "PBEsol": 2.15, "LDA": 2.09, "HSE06": 3.75, "dielectric-dependent hybrid": 3.63}, {"member": "Sc", "note": "As the cell repeats, its added Sc atoms form endless sheets of sites under 4.7 Å apart. Its own record lists a doubt.", "r²SCAN+rVV10": 2.76, "PBEsol": 2.43, "LDA": 2.29, "HSE06": 3.96, "dielectric-dependent hybrid": 3.89}], "agreement": {"margin": 0.02, "all methods": {"on_each_member's_sign": {"agree": 3, "disagree": 0}, "on_each_pair's_order": {"agree": 2, "disagree": 1}}, "PBEsol against r²SCAN+rVV10": {"on_each_member's_sign": {"agree": 3, "disagree": 0}, "on_each_pair's_order": {"agree": 2, "disagree": 0, "too_close_to_tell": 1}, "mean_difference": -0.34, "mean_absolute_difference_as_percent_of_the_mean_size": 12.8, "mean_absolute_difference_in_changes_between_members_as_percent_of_their_mean_size": 7.4}, "LDA against r²SCAN+rVV10": {"on_each_member's_sign": {"agree": 3, "disagree": 0}, "on_each_pair's_order": {"agree": 2, "disagree": 0, "too_close_to_tell": 1}, "mean_difference": -0.417, "mean_absolute_difference_as_percent_of_the_mean_size": 15.6, "mean_absolute_difference_in_changes_between_members_as_percent_of_their_mean_size": 33.3}, "HSE06 against r²SCAN+rVV10": {"on_each_member's_sign": {"agree": 3, "disagree": 0}, "on_each_pair's_order": {"agree": 2, "disagree": 0, "too_close_to_tell": 1}, "mean_difference": 1.23, "mean_absolute_difference_as_percent_of_the_mean_size": 46.0, "mean_absolute_difference_in_changes_between_members_as_percent_of_their_mean_size": 22.2}, "dielectric-dependent hybrid against r²SCAN+rVV10": {"on_each_member's_sign": {"agree": 3, "disagree": 0}, "on_each_pair's_order": {"agree": 2, "disagree": 0, "too_close_to_tell": 1}, "mean_difference": 1.15, "mean_absolute_difference_as_percent_of_the_mean_size": 43.1, "mean_absolute_difference_in_changes_between_members_as_percent_of_their_mean_size": 18.5}}}]}